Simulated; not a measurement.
{"formula": "Mg3MoN4", "space_group": "Pmn2_1", "property": "vacancy", "of": {"defect": "N vacancy", "site": ["N", "2a", 0, 0.8266, 0.1381], "charge": 0}, "method": {"name": "r²SCAN supercell, relaxed in a fixed cell", "program": "dft", "known_error": "In 25 pure metals the vacancy's energy was 0.3 eV from the measured one on average and up to 1.1 eV off, and five vacancies other than O's in compounds with a gap were 0.2 to 1.1 eV too low; no alloy or metallic compound was checked, and of magnetic compounds only two oxides, whose O vacancies were 0.3 and 0.9 eV too high."}, "notes": ["It is in a supercell of 64 atoms that repeats every 10.3 Å.", "In the compound the chemical potential of N is at most its element's, and wherever it is lower, the vacancy costs less by as much.", "Only the neutral defect was calculated, though in a crystal with a gap a charged one may cost less.", "An element's sites are numbered in the order in which the structure lists them.", "The remaining notes are on the crystal's structure and ground state.", "The gap in r²SCAN is typically 20 to 30% too narrow, by our tests."], "caution": "The crystal's structure or ground state is in some doubt; see the notes after the results.", "values": {"formation_energy_with_its_atom_put_in_its_element_eV": 3.7, "the_same_with_no_atom_moved_eV": 3.89, "element_as": "N₂ molecules", "change_of_net_moment_muB": 1.0}, "structure": {"cell": {"a": 6.726, "b": 5.816, "c": 5.229}, "sites": [["Mg", "2a", 0, 0.1612, 0], ["Mg", "4b", 0.2476, 0.3309, 0.4993], ["Mo", "2a", 0, 0.8293, 0.4906], ["N", "2a", 0, 0.1351, 0.5969], ["N", "2a", 0, 0.8266, 0.1381], ["N", "4b", 0.2305, 0.6774, 0.5976]], "relaxed_in": "r²SCAN", "starting_structure": "a calculated one from the Materials Project"}, "ground_state": {"method": "r²SCAN", "program": "dft", "energy_above_hull_meV_per_atom": 0, "magnetic_order": "none"}, "notes_on_the_results": {"notes": ["Of the sites that DFT relaxed, the cheapest is N2.", "Relaxing moves the nearest atoms: 1 Mo by under 0.01 Å; 3 Mg by 0.02 Å inwards.", "The crystal's gap in r²SCAN is 3.45 eV, and the vacancy leaves 2.0 electrons in it, about 0.5 eV above the valence band, and 1.0 electrons in it, about 2.4 eV above the valence band, and 1.0 empty states in it, about 3.1 eV above the valence band. Further empty levels lie down to about 0.1 eV under the conduction band.", "A learned potential (PET-OMat) gave DFT its first guesses, and found no other low minimum by pushing the atoms around this vacancy. Also relaxed: N1, 0.30 eV higher (its largest move is Mg's 0.09 Å and its highest filled level lies about 2.4 eV above the valence band); N3, 0.30 eV higher (its largest move is Mo's 0.09 Å and its highest filled level lies about 2.5 eV above the valence band).", "The remaining notes are on the crystal's structure and ground state.", "Learned potentials relaxed some other structures of this formula and put them higher, and DFT didn't calculate them, so one may still be lower."]}, "run_times": {"this_property": ["The learned potential PET-OMat, relaxations of a supercell with a vacancy (63 atoms, 3 defect positions): 50 s on 16 vCPUs (AMD EPYC).", "r²SCAN relaxation in a fixed cell, 7 runs (2×2×2 k-mesh): from 21 s (64 atoms, 5 steps) to 69 s (63 atoms, spin-polarised, 7 steps) on 16 vCPUs (Intel Xeon), summing to 4.1 min.", "r²SCAN single point, 7 runs (63 atoms, spin-polarised): from 15 s (2×2×2 k-mesh) to 77 s (3×3×3 k-mesh) on 16 vCPUs (Intel Xeon), summing to 4.6 min.", "r²SCAN single point, 3 runs (63 atoms, 2×2×2 k-mesh, spin-polarised): 47 s to 2.4 min each on 4 vCPUs, summing to 5.2 min.", "r²SCAN single point, 2 runs (16 atoms): 4 s (32 k-points) and 9 s (108 k-points) on 4 vCPUs (Intel Xeon 6975P-C).", "Together these used 2.9 vCPU-hours.", "Its runs, timed or not, include those on the perfect crystal, but not any shared ones behind its element's energy."]}}